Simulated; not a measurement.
{"formula": "PdSnF6", "space_group": "R-3", "property": "effective masses", "method": {"name": "r²SCAN without spin–orbit coupling or phonons, as the bare bands' conductivity masses, averaged over each edge's carriers at 300 K", "program": "The DFT code and BoltzTraP2 26.3.1", "known_error": "We have no test on magnets or on bands as narrow as its electrons' and holes', whose masses depend strongly on the functional, and whose real carriers often hop as small polarons."}, "notes": ["A carrier's mass is the harmonic mean over directions.", "The distance to the next band is the least at one k-point, among the states within 0.1 eV of the edge.", "Spin–orbit coupling on its heavy atoms can change the masses markedly.", "The moments are held in their order, which a real crystal may have lost at 300 K. Another order, even of nearly the same energy, can halve or double a heavy mass.", "The remaining notes are on the crystal's structure and ground state.", "r²SCAN can choose the wrong magnetic order, or give one to a crystal that really has none."], "caution": "Some of these results are doubtful; see the notes after them.", "values": {"electron_mass_mₑ": 9.8, "electron_masses_by_direction_mₑ": {"in the ab plane": 7.2, "along c": 34}, "electron_density_of_states_mass_mₑ": 13, "effective_density_of_conduction_states_at_300_K_per_cm3": 1.2e+21, "distance_to_the_next_conduction_band_of_its_spin_eV": 0.08, "hole_mass_mₑ": 22, "hole_masses_by_direction_mₑ": {"in the ab plane": 20, "along c": 27}, "hole_density_of_states_mass_mₑ": 21, "effective_density_of_valence_states_at_300_K_per_cm3": 2.5e+21, "distance_to_the_next_valence_band_of_its_spin_eV": 0.0}, "structure": {"cell": {"a": 5.182, "c": 14.554}, "sites": [["Pd", "3a", 0, 0, 0], ["Sn", "3b", 0, 0, 0.5], ["F", "18f", 0.0182, 0.3605, 0.2454]], "relaxed_in": "r²SCAN", "starting_structure": "a calculated one, made by putting other elements into a structure from the Materials Project or the Crystallography Open Database and relaxing it with the learned potential PET-OMat"}, "ground_state": {"method": "r²SCAN", "program": "dft", "energy_above_hull_meV_per_atom": 0, "magnetic_order": "antiferromagnetic"}, "notes_on_the_results": {"notes": ["Two bands of one spin meet at the valence top.", "The gap of these bands, 2.43 eV, is well under HSE06's, 4.20, so their edges may be other states than the real ones, or have other shapes.", "The magnetic cell is twice as large as the crystal's primitive cell. That folds the bands, so the next band can be the same one, brought from another wavevector.", "The remaining notes are on the crystal's structure and ground state.", "Without a U, the gap in r²SCAN of a compound with moments on an open d shell can be several times too narrow."]}, "run_times": {"this_property": ["r²SCAN single point with band energies, 4 runs (16 atoms, 196 k-points, spin-polarised): from 10 s (bands at 46 k-points) to 38 s (bands at 320 k-points) on 16 vCPUs (AMD EPYC), summing to 1.7 min.", "BoltzTraP2, band interpolation and Boltzmann transport (16 atoms, 14 bands, 205 irreducible k-points): 7 s on 4 vCPUs (AMD EPYC).", "Together these used 28 vCPU-minutes."]}}